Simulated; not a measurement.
{"formula": "La3Ag5Al6", "space_group": "Pmmn", "property": "electric field gradients and quadrupole couplings", "method": {"name": "r²SCAN", "program": "dft", "known_error": "In our tests on 74 crystals, 83 quadrupole couplings of various elements lay typically 10% from the measured ones, and within 25% four times in five, though small ones can be far off."}, "notes": ["The gradients are for atoms at rest. Vzz is the tensor's principal value of largest size. A coupling is the size of eQVzz/h, for the isotope's tabulated quadrupole moment Q (Stone, IAEA, INDC(NDS)-0833, 2021). A site's number counts its element's sites in the structure's order."], "caution": "Some of these results are doubtful; see the notes after them.", "values": {"sites": {"La1": {"Vzz_1e21_V_per_m2": -9.76, "asymmetry": 0.79, "isotope": "139La", "quadrupole_coupling_size_MHz": 48.6, "highest_NQR_line_MHz": 9.71}, "La2": {"Vzz_1e21_V_per_m2": 3.78, "asymmetry": 0.78, "isotope": "139La", "quadrupole_coupling_size_MHz": 18.8, "highest_NQR_line_MHz": 3.77}, "Ag1": {"Vzz_1e21_V_per_m2": -4.56, "asymmetry": 0.41}, "Ag2": {"Vzz_1e21_V_per_m2": 7.25, "asymmetry": 0.46}, "Ag3": {"Vzz_1e21_V_per_m2": 4.32, "asymmetry": 0.03}, "Al1": {"Vzz_1e21_V_per_m2": -1.09, "asymmetry": 0.92, "Vzz_axis": "along b", "isotope": "27Al", "quadrupole_coupling_size_MHz": 3.85, "highest_NQR_line_MHz": 1.03}, "Al2": {"Vzz_1e21_V_per_m2": -1.15, "asymmetry": 0.35, "Vzz_axis": "along b", "isotope": "27Al", "quadrupole_coupling_size_MHz": 4.06, "highest_NQR_line_MHz": 1.19}, "Al3": {"Vzz_1e21_V_per_m2": 1.75, "asymmetry": 0.78, "Vzz_axis": "along b", "isotope": "27Al", "quadrupole_coupling_size_MHz": 6.19, "highest_NQR_line_MHz": 1.7}, "Al4": {"Vzz_1e21_V_per_m2": 1.58, "asymmetry": 0.28, "Vzz_axis": "towards a neighbouring Ag", "isotope": "27Al", "quadrupole_coupling_size_MHz": 5.58, "highest_NQR_line_MHz": 1.65}}}, "structure": {"origin_choice": 2, "cell": {"a": 4.624, "b": 13.815, "c": 9.294}, "sites": [["La", "2a", 0.25, 0.25, 0.239], ["La", "4e", 0.25, 0.5425, 0.2499], ["Ag", "2a", 0.25, 0.25, 0.735], ["Ag", "4e", 0.25, 0.1126, 0.9665], ["Ag", "4e", 0.25, 0.597, 0.6099], ["Al", "2b", 0.25, 0.75, 0.072], ["Al", "2b", 0.25, 0.75, 0.434], ["Al", "4e", 0.25, 0.1085, 0.5316], ["Al", "4e", 0.25, 0.5951, 0.8949]], "relaxed_in": "r²SCAN", "starting_structure": "a calculated one from the Alexandria database"}, "ground_state": {"method": "r²SCAN", "program": "dft", "energy_above_hull_meV_per_atom": 66, "magnetic_order": "none"}, "notes_on_the_results": {"notes": ["By Löwdin's projections, Al2's p orbital along the axis of Vzz holds 0.80 electrons, and the two across it 0.76 each on average; Al3's p orbital along the axis of Vzz holds 0.74 electrons, and the two across it 0.84 each on average; Al4's p orbital along the axis of Vzz holds 0.78 electrons, and the two across it 0.86 each on average. These counts move charge from anions to cations, so they compare only between sites with like neighbours, and to about 0.03 electron. In our tests an imbalance of under 0.2 electron followed the gradient poorly.", "At La1, La2, Ag1, Ag2 and Ag3, a coarser mesh of k-points may change the gradient by up to a quarter, or by 0.04 × 10²¹ V/m² where it is small.", "Where the asymmetry is near 1, Vzz's sign and axis say little."]}, "run_times": {"this_property": ["r²SCAN single point with electric field gradients, 2 runs (28 atoms): 18 s (135 k-points) and 49 s (192 k-points) on 16 vCPUs (Intel Xeon).", "r²SCAN single point (28 atoms, 162 k-points): 58 s on 16 vCPUs (Intel Xeon).", "Together these used 33 vCPU-minutes."]}}